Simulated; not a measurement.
{"formula": "BaRh4P2", "space_group": "P4_2/mnm", "property": "electric field gradients and quadrupole couplings", "method": {"name": "r²SCAN", "program": "dft", "known_error": "In our tests on 74 crystals, 83 quadrupole couplings of various elements lay typically 10% from the measured ones, and within 25% four times in five, though small ones can be far off."}, "notes": ["The gradients are for atoms at rest. Vzz is the tensor's principal value of largest size. A coupling is the size of eQVzz/h, for the isotope's tabulated quadrupole moment Q (Stone, IAEA, INDC(NDS)-0833, 2021)."], "caution": "Some of these results are doubtful; see the notes after them.", "values": {"sites": {"Ba": {"Vzz_1e21_V_per_m2": -12.2, "asymmetry": 0.88, "Vzz_axis": "at right angles to c (towards a neighbouring P)", "isotope": "137Ba", "quadrupole_coupling_size_MHz": 69.4, "highest_NQR_line_MHz": 38.9}, "Rh": {"Vzz_1e21_V_per_m2": -4.82, "asymmetry": 0.6}, "P": {"Vzz_1e21_V_per_m2": -1.86, "asymmetry": 0.88}}}, "structure": {"cell": {"a": 7.922, "c": 3.645}, "sites": [["Ba", "2a", 0, 0, 0], ["Rh", "8i", 0.1636, 0.583, 0], ["P", "4f", 0.2682, 0.2682, 0]], "relaxed_in": "r²SCAN", "starting_structure": "a guess, made by putting other elements into a known structure and scaling its cell"}, "ground_state": {"method": "r²SCAN", "program": "dft", "energy_above_hull_meV_per_atom": 177, "magnetic_order": "none"}, "notes_on_the_results": {"notes": ["At Rh and P, a coarser mesh of k-points may change the gradient by up to a quarter, or by 0.04 × 10²¹ V/m² where it is small.", "Where the asymmetry is near 1, Vzz's sign and axis say little."]}, "run_times": {"this_property": ["r²SCAN single point with electric field gradients (14 atoms, 792 k-points): 11 s on 16 vCPUs (AMD EPYC).", "r²SCAN single point with electric field gradients (14 atoms, 400 k-points): 41 s on 4 vCPUs (Intel Xeon).", "Together these used 5.7 vCPU-minutes."]}}